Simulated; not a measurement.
{"formula": "C12H8N2O4Pd", "space_group": "P2_1/c", "property": "spin–orbit splittings at the band edges", "method": {"name": "r²SCAN with spin–orbit coupling", "program": "dft", "known_error": "In our tests on 11 semiconductors with no atom heavier than tellurium, r²SCAN's split-off energies were typically 5% under the measured ones (in Carrier and Wei, arXiv:cond-mat/0403409), while its gaps are usually too narrow, and its spin splittings have had only one test against measurement (Sakano et al., arXiv:1205.3005)."}, "notes": ["The bands, and so the gap, were made self-consistent with spin–orbit coupling, with no atom moved.", "The crystal has an inversion, which with time reversal keeps every level twofold, so no band's spins are split.", "Coordinates of k are in the reciprocal axes of the conventional cell.", "The remaining notes are on the crystal's structure and ground state.", "In a crystal of molecules, the gap in r²SCAN+rVV10 was typically 35 to 45% narrower than by G₀W₀ in our tests."], "structure": {"cell": {"a": 3.576, "b": 12.708, "c": 11.463, "beta": 90.31}, "sites": [["N", "4e", 0.1923, 0.0399, 0.1574], ["H", "4e", 0.2742, 0.2302, 0.7972], ["H", "4e", 0.3256, 0.6083, 0.7166], ["H", "4e", 0.4067, 0.0437, 0.5966], ["H", "4e", 0.4259, 0.6514, 0.0541], ["Pd", "2a", 0, 0, 0], ["C", "4e", 0.0093, 0.2088, 0.0818], ["C", "4e", 0.1761, 0.1442, 0.1783], ["C", "4e", 0.3024, 0.1861, 0.2824], ["C", "4e", 0.3309, 0.5254, 0.7379], ["C", "4e", 0.4597, 0.1195, 0.3656], ["C", "4e", 0.4725, 0.0122, 0.3428], ["O", "4e", 0.0262, 0.6957, 0.9081], ["O", "4e", 0.096, 0.6557, 0.5099]], "relaxed_in": "r²SCAN+rVV10", "starting_structure": "a measured one from the Crystallography Open Database"}, "values": {"r²SCAN_gap_without_the_coupling_eV": 2.27, "r²SCAN_gap_with_the_coupling_eV": 2.24, "valence_top_at": "zone-boundary point k = (0.5, 0, 0)", "conduction_bottom_at": "zone-boundary point k = (0.5, 0, 0)", "valence_spin_splitting_meV": 0, "valence_spin_splitting_coefficient_α_eV_Å": 0, "conduction_spin_splitting_meV": 0, "conduction_spin_splitting_coefficient_α_eV_Å": 0}, "ground_state": {"method": "r²SCAN+rVV10", "program": "dft", "energy_above_hull_meV_per_atom": 230, "magnetic_order": "none"}, "notes_on_the_results": {"notes": ["Without the coupling, neither edge is a threefold level that lies clear of the other bands, so no split-off energy is given."]}, "run_times": {"this_property": ["r²SCAN single point (54 atoms, 16 k-points): 15 s on 4 vCPUs (AMD EPYC).", "r²SCAN single point (54 atoms, 90 k-points): 39 s on 16 vCPUs (Intel Xeon).", "r²SCAN single point with band energies, 2 runs (54 atoms, 16 k-points): 16 s (bands at 5 k-points) and 36 s (bands at 76 k-points) on 16 vCPUs (Intel Xeon).", "r²SCAN+SOC single point with band energies (54 atoms, 16 k-points, with a search for the band edges over many further k-points): 40 s on 16 vCPUs (Intel Xeon).", "Together these used 36 vCPU-minutes."]}}